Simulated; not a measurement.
{"subject": "Diffusion of one Ru adatom on two layers of pseudomorphic Ru on Cu(111)", "series": ["Adatoms on two layers of pseudomorphic Ru on Cu(111), in which the adatom changes", "Ru adatoms on Cu(111), with a pseudomorphic cap beneath them, in which the cap changes"], "method": {"PBEsol": "Plane-wave PAW in the DFT code, with a cutoff of 420 eV (the middle of a smooth one), 3 × 3 k-points centred on Γ, Gaussian smearing of 0.15 eV extrapolated to zero, and a dipole correction. Spin is collinear, with a free moment. Each site and saddle is converged to 0.03 eV/Å on DFT's own forces, and each saddle's DFT curvature along its path is negative or nearly zero, unless a doubt says otherwise. Forces had an SCF tolerance of 1e-6 eV an atom, which is looser than the default. Each energy had the default, and the program's search for lower electronic states. In a magnetic slab that search keeps the order of the slab's moments.", "r²SCAN+rVV10": "Converged in the same way at its own lattice constant (-0.1%), with a cutoff of 450 eV. Its points began at PBEsol's, and it had no search of its own for other sites or paths.", "RPBE": "Converged in the same way at its own lattice constant (+3.1%), with a cutoff of 420 eV. Its points began at PBEsol's, and it had no search of its own for other sites or paths.", "search": "The learned potential PET-MAD-S v1.6.0 and then PET-OMAD-S v1.0.0, corrected to this case's 38 PBEsol points, proposed the structures. From 10 unlike places it found 10 sites and traced 15 paths between sites, and 6 exchanges with one surface atom, of which DFT followed the lowest if it came within about 0.6 eV of the hops. Every energy here is DFT's, but which sites a saddle joins, and the stability of each point in other directions, rest on that corrected potential. An exchange that DFT didn't follow can still end far below the adatom's lowest site.", "left_out": "The energies have no zero-point or thermal part, and no spin–orbit coupling. The cell is neutral, and the surface has no defects but those named."}, "known_errors": ["No measurement on a strained, capped, alloyed or partly covered metal was compared. Against 87 measured barriers on flat faces, mostly of metals, r²SCAN+rVV10's median error is 26% (0.08 eV), more often too high than too low, which misses our mark of 20%. Between cases that share an adatom or a substrate and differ by over 0.1 eV, it has the right order in 169 of 186 pairs, with a mean error of 47% of the mean difference. The measurements have errors too, and those of different laboratories sometimes differ severalfold. On the 67 that all three have, the median errors are 25% in r²SCAN+rVV10, 26% in PBEsol and 19% in RPBE.", "Against 26 measured adsorption energies of metal atoms, nearly all on metals, r²SCAN+rVV10's median error is 26% (0.53 eV; always guessing the measured median gives 15%), and it binds too strongly in 21. That misses our mark of 10%.", "A harder search from other starts, begun on another potential, was made for 24 random cases of this sort. It changed none of 31 barriers by over 0.03 eV, and 2 more had a value in only one of the searches. Rearranged structures are only met by chance, and it met one over 0.1 eV below the usual search's lowest in 1 of those cases. In one its lowest site was 1.6 eV (20%) higher.", "In 15 random cases on flat metals, two more layers with a finer k-mesh and more vacuum changed barriers by a mean of 0.01 eV (2% of their mean size) and at most 0.03 eV, and adsorption energies by a mean of 0.04 eV (1% or less of their mean size) and at most 0.14 eV. In 1 case the larger cell gave no barrier. In one more the two cells' lowest sites were unlike structures, 2.8 eV apart.", "In 11 random cases on flat metals, a wider cell changed barriers by a mean of 0.01 eV (3% of their mean size) and at most 0.07 eV, and adsorption energies by a mean of 0.04 eV (1% of their mean size) and at most 0.11 eV. In one more the two cells' lowest sites were unlike structures, 1.1 eV apart."], "meanings": "An adsorption energy is from the clean slab and the free atom, and is negative where the atom binds. A barrier for hopping is the highest saddle on the lowest route that was found from the adatom's lowest site to a copy of it, less that site's energy. A structure counts as rearranged, and not as a site, if an atom of the slab has left its place, or if the adatom lies over 2 Å below where it would touch the slab from above (by covalent radii).", "doubts": ["Some of these results are doubtful; see the notes after them."], "energies_eV": {"adsorption energy": {"PBEsol": -6.252, "r²SCAN+rVV10": -5.309, "RPBE": -4.623}}, "not_found": ["The barrier for hopping in the easiest direction isn't given in PBEsol, r²SCAN+rVV10 and RPBE, as PBEsol's lowest route is at its top mostly a shift of the whole reconstructed layer, and not a move of the adatom. That route's top lies 0.68, 0.42 and 1.34 eV above the site."], "agreement_between_methods": ["The adsorption energy spans 1.629 eV among these 3 methods, or 30% of their mean size.", "They agree on the sign of each energy that more than one of them gives."], "sites_and_saddles_in_PBEsol": {"lowest site": {"nearest_neighbours_A": "1 Ru at 2.46, 2 Ru at 2.48, 1 Ru at 2.61", "height_over_the_clean_slab's_outermost_atom_A": 1.87, "most_displaced_atom_of_the_slab": "Ru, by 0.95 Å, with its neighbours 1 Ru at 2.46, 2 Ru at 2.52, 2 Ru at 2.55, 2 Ru at 2.61, 2 Ru at 2.64 Å", "adatom's_Bader_charge_e": -0.01, "adatom's_Hirshfeld_moment_muB": 0.0, "atoms_around_the_adatom_A": "Ru 0.00 0.00 0.00; Ru 1.94 1.12 -1.02; Ru -0.36 1.26 -2.11; Ru 0.91 -0.95 -2.10; Ru -1.65 -0.96 -1.77; Ru 0.71 3.32 -1.01; Ru 3.24 -1.05 -1.01; Ru -2.98 1.18 -1.85; Ru -0.46 -3.18 -1.85"}, "saddle of the hop, whose barrier isn't given": {"energy_over_the_lowest_site_eV": 0.682, "nearest_neighbours_A": "1 Ru at 2.37, 1 Ru at 2.58, 1 Ru at 2.63, 1 Ru at 2.65, 1 Ru at 2.77", "height_over_the_clean_slab's_outermost_atom_A": 1.73, "most_displaced_atom_of_the_slab": "Ru, by 1.27 Å, with its neighbours 1 Ru at 2.48, 1 Ru at 2.51, 1 Ru at 2.53, 1 Ru at 2.56, 2 Ru at 2.61, 1 Ru at 2.68 Å", "adatom's_Bader_charge_e": 0.0, "adatom's_Hirshfeld_moment_muB": 0.0, "adatom's_rough_share_of_the_motion_along_the_path": 0.01, "atoms_around_the_adatom_A": "Ru 0.00 0.00 0.00; Ru -0.94 -0.23 -2.16; Ru 1.73 -0.41 -1.87; Ru 0.32 -2.36 -1.11; Ru 0.42 1.88 -1.83; Ru -1.94 1.77 -0.89; Ru -3.26 -0.32 -0.98; Ru -2.18 -2.40 -1.57; Ru 2.97 -2.41 -0.71; Ru 2.99 1.84 -1.70; Ru -0.71 4.02 -0.68"}, "other site 1": {"energy_over_the_lowest_site_eV": 0.0, "nearest_neighbours_A": "1 Ru at 2.46, 2 Ru at 2.48, 1 Ru at 2.61", "height_over_the_clean_slab's_outermost_atom_A": 1.87, "most_displaced_atom_of_the_slab": "Ru, by 0.98 Å, with its neighbours 2 Ru at 2.52, 2 Ru at 2.57, 2 Ru at 2.59, 1 Ru at 2.62, 1 Ru at 2.64 Å", "adatom's_Bader_charge_e": -0.01, "adatom's_Hirshfeld_moment_muB": 0.0, "atoms_around_the_adatom_A": "Ru 0.00 0.00 0.00; Ru -1.94 1.12 -1.02; Ru 0.36 1.26 -2.11; Ru -0.91 -0.95 -2.10; Ru 1.66 -0.96 -1.78; Ru -0.71 3.32 -1.01; Ru -3.24 -1.05 -1.01; Ru 2.98 1.19 -1.85; Ru 0.46 -3.18 -1.85"}, "other site 2": {"energy_over_the_lowest_site_eV": 0.675, "nearest_neighbours_A": "1 Ru at 2.36, 1 Ru at 2.56, 1 Ru at 2.64, 1 Ru at 2.67, 1 Ru at 2.82", "height_over_the_clean_slab's_outermost_atom_A": 1.73, "most_displaced_atom_of_the_slab": "Ru, by 1.21 Å, with its neighbours 1 Ru at 2.49, 1 Ru at 2.50, 1 Ru at 2.52, 1 Ru at 2.56, 1 Ru at 2.59, 1 Ru at 2.60, 1 Ru at 2.73 Å", "adatom's_Bader_charge_e": -0.01, "adatom's_Hirshfeld_moment_muB": 0.0, "atoms_around_the_adatom_A": "Ru 0.00 0.00 0.00; Ru 0.34 0.93 -2.14; Ru -1.18 -1.29 -1.87; Ru -2.16 0.94 -1.19; Ru 1.46 -1.30 -1.82; Ru 2.55 0.80 -0.87; Ru 1.40 2.98 -0.95; Ru -0.90 3.12 -1.76; Ru -3.54 -1.33 -0.74; Ru 0.14 -3.50 -1.71; Ru 3.89 -1.39 -0.70"}}, "clean_surface": {"work_function_eV": {"PBEsol": 5.07, "r²SCAN+rVV10": 5.09, "RPBE": 4.71}, "top_layer's_d_band_centre_from_the_Fermi_level_eV": {"PBEsol": {"Ru": -1.83}}, "largest_Hirshfeld_moment_of_an_atom_muB": {"PBEsol": 0.0, "r²SCAN+rVV10": 0.29, "RPBE": 0.0}}, "free_atom": {"moment_muB": {"PBEsol": 4.0, "r²SCAN+rVV10": 4.0, "RPBE": 4.0}}, "notes_on_the_results": {"doubts": ["At the lowest site an atom far from the adatom has moved by 0.9 Å, so its energy probably depends on the cell's size.", "At the saddle of the hop an atom far from the adatom has moved by 0.9 Å, so its energy probably depends on the cell's size.", "At the other site 1 an atom far from the adatom has moved by 0.9 Å, so its energy probably depends on the cell's size.", "At the other site 2 an atom far from the adatom has moved by 0.9 Å, so its energy probably depends on the cell's size.", "The methods give the adatom unlike spins at its lowest site, with 0.0 μB in PBEsol, 1.7 μB in r²SCAN+rVV10 and 0.8 μB in RPBE.", "The clean slab is magnetic in r²SCAN+rVV10 (up to 0.29 μB on an atom), but not in PBEsol and RPBE. That magnetism may be an error of the functional, which its values then carry."]}, "run_times": ["r²SCAN+rVV10 relaxation of a bulk metal in the DFT code (1 atoms): 8 s on 8 vCPUs (AMD EPYC).", "r²SCAN+rVV10 relaxation of a clean slab (80 atoms): 1,021 s on 16 vCPUs (AMD EPYC).", "PBEsol relaxation of a bulk metal in the DFT code (1 atoms): 7 s on 8 vCPUs (AMD EPYC).", "PBEsol relaxation of a clean slab, 2 runs (80 atoms): 66 to 349 s each on 16 vCPUs (AMD EPYC).", "search for sites and paths on the learned potential PET-MAD-S v1.6.0 (81 atoms): 1,875 s on 8 vCPUs (AMD EPYC).", "PBEsol single points that steer the search in the DFT code, 9 runs (81 atoms): 159 to 560 s each on 16 vCPUs (AMD EPYC, Intel Xeon).", "search for sites and paths on the learned potential PET-OMAD-S v1.0.0, corrected to the DFT points so far, 5 runs (81 atoms): 372 to 716 s each on 8 vCPUs (AMD EPYC, Intel Xeon).", "PBEsol points that settle a minimum, and its search for lower states, in the DFT code, 3 runs (81 atoms): 408 to 838 s each on 16 vCPUs (AMD EPYC, Intel Xeon).", "PBEsol points that settle a saddle, and its search for lower states, in the DFT code, 3 runs (81 atoms): 747 to 1,550 s each on 16 vCPUs (AMD EPYC, Intel Xeon).", "PBEsol single point of a clean slab, with the search for lower states, in the DFT code (80 atoms): 402 s on 16 vCPUs (AMD EPYC).", "PBEsol states of a free atom in the DFT code (1 atoms): 14 s on 8 vCPUs (AMD EPYC).", "r²SCAN+rVV10 single point of a clean slab, with the search for lower states, in the DFT code (80 atoms): 673 s on 16 vCPUs (AMD EPYC).", "r²SCAN+rVV10 states of a free atom in the DFT code (1 atoms): 40 s on 8 vCPUs (AMD EPYC).", "r²SCAN+rVV10 points that settle a minimum, and its search for lower states, in the DFT code, 2 runs (81 atoms): 884 to 1,575 s each on 16 vCPUs (AMD EPYC, Intel Xeon).", "r²SCAN+rVV10 points that settle a saddle, and its search for lower states, in the DFT code (81 atoms): 8,514 s on 16 vCPUs (Intel Xeon).", "RPBE relaxation of a bulk metal in the DFT code (1 atoms): 6 s on 8 vCPUs (AMD EPYC).", "RPBE relaxation of a clean slab, 2 runs (80 atoms): 62 to 290 s each on 16 vCPUs (AMD EPYC).", "RPBE single point of a clean slab, with the search for lower states, in the DFT code (80 atoms): 439 s on 16 vCPUs (AMD EPYC).", "RPBE states of a free atom in the DFT code (1 atoms): 16 s on 8 vCPUs (AMD EPYC).", "RPBE points that settle a minimum, and its search for lower states, in the DFT code, 2 runs (81 atoms): 718 to 1,112 s each on 16 vCPUs (AMD EPYC, Intel Xeon).", "RPBE points that settle a saddle, and its search for lower states, in the DFT code (81 atoms): 815 s on 16 vCPUs (AMD EPYC).", "PBEsol relaxation of a clean slab (80 atoms): 11 s on one H100.", "PBEsol single point of a clean slab, with the search for lower states, in the DFT code (80 atoms): 30 s on one H100.", "r²SCAN+rVV10 relaxation of a clean slab (80 atoms): 19 s on one H100.", "r²SCAN+rVV10 single point of a clean slab, with the search for lower states, in the DFT code (80 atoms): 41 s on one H100.", "RPBE relaxation of a clean slab (80 atoms): 11 s on one H100.", "RPBE single point of a clean slab, with the search for lower states, in the DFT code (80 atoms): 21 s on one H100."]}